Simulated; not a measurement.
{"fragment": "HF", "formula": "HF", "face": "TaSi₂(10-12)", "about": "Part of a network of reactions for the thermal atomic layer deposition of TaSi2 on itself. The slab was cut from the crystal at rev-vdW-DF2's lattice (a = 4.800, c = 6.586 Å), and is 7.6 Å thick, with its lowest 52% of atoms held and Si outermost. In rev-vdW-DF2 it had the lowest surface energy of 24 endings of 6 low-index faces that aren't polar, each in its smallest cell, at chemical potentials midway between those of the film's equilibria with its two neighbouring solids. In rev-vdW-DF2's tests of this slab with Cl, CO and an adatom, a finer k-mesh than the energies' moved an energy of adsorption by up to 0.009 eV (0.6%), a wider cell (where the site was the same) by 0.01 eV (0.7%), and more held layers by 0.06 eV (3.8%), where the percentages are of those energies' mean size.", "method": "Plane-wave PAW DFT. rev-vdW-DF2 made the structures and vibrations, from starts that learned potentials proposed, and r²SCAN+rVV10, optB88-vdW and RPBE are single points on those structures. optB88-vdW is close kin to rev-vdW-DF2, so their agreement shows little, and RPBE has no dispersion, so it binds large fragments too weakly. A star marks what is adsorbed. Each fragment is alone in its cell on a clean face, where a film that grows is crowded and rough. Energies are electronic, with no zero-point energy unless they say so. The slab is Ta27Si60, with its lowest 45 atoms held, in a cell of 1.53 nm² by 22.5 Å, with a dipole correction. Its k-mesh is 2×2 shifted for structures and 3×3 shifted for energies, which are extrapolated from a Gaussian smearing of 0.2 eV. Each energy had a search for lower electronic states. rev-vdW-DF2's also tested for a magnet, and the other methods have spin only where it found one. Free molecules and solids were relaxed in rev-vdW-DF2 too, in cells and meshes of their own, and each method has one cutoff for them and the slab. Atoms count as bonded within 1.22 times the sum of their covalent radii plus 0.1 Å, and hollows of different stacking aren't told apart. Wavenumbers are with the slab held still, so by the reduced mass the stretch of a bond to one of its atoms is too low, by up to about half where that atom is much the lighter.", "search": "The learned potential PET-MAD relaxed 32 starts, which were made by docking it at random sites. It then tried 16 changes to the lowest. Another learned potential relaxed 48 more starts. DFT relaxed 5 of the proposed structures.", "known_errors": ["Against 9 binding energies of H, O and small molecules on Ru, Rh and Ir, derived from measurements, the mean absolute error was 0.33 eV (29% of the mean size) in rev-vdW-DF2, 0.49 (43%) in r²SCAN+rVV10, 0.33 (29%) in optB88-vdW and 0.29 (25%) in RPBE. In rev-vdW-DF2, all of them were too strong. RPBE's error is mostly that of NH₃ and two alkanes, which it binds too weakly or not at all. In rev-vdW-DF2, 7 differences between them of over 0.2 eV (0.61 on average) were 25% off, and 100% had the right sign. So rev-vdW-DF2 missed our pass mark (0.2 eV and 25%, with differences under 50% off and 85% right in sign). Trends between faces are barely tested. No measured case had a halogen, a precursor or a large ligand, or was on Mo or a compound.", "A random 75 early fragments were searched again, about three times as hard and from another seed. In rev-vdW-DF2 that found a state over 0.1 eV lower (3% of a mean formation energy) in 6 of them, by at most 0.8 eV. The larger ones among them had had about 50 to 65 starts on PET-MAD, where later ones have 112."], "adsorption_energy_eV": {"reaction": "HF(g) → HF*", "rev-vdW-DF2": -0.22, "r²SCAN+rVV10": -0.23, "optB88-vdW": -0.24, "RPBE": -0.07, "range": "0.17 eV, 89% of their mean size (0.02 eV without RPBE)", "signs": "agree"}, "desorption": {"about": "Whole, by detailed balance with an ideal gas, assuming that every collision sticks with no barrier, on 15 sites a nm². It may react sooner. The adsorbate's atoms vibrate harmonically on a rigid slab, with imaginary modes and those under 50 cm⁻¹ raised to that, which understates the entropy of what is loosely bound.", "°C": [200, 300, 400], "rev-vdW-DF2_zero_point_change_on_adsorbing_eV": 0.03, "free_energy_of_adsorption_at_10_Pa_eV": {"rev-vdW-DF2": [0.7, 0.88, 1.06], "r²SCAN+rVV10": [0.69, 0.87, 1.05], "optB88-vdW": [0.68, 0.86, 1.04], "RPBE": [0.85, 1.03, 1.21]}, "log10_rate_constant_per_s": {"rev-vdW-DF2": [11.7, 12.0, 12.1], "r²SCAN+rVV10": [11.6, 11.9, 12.1], "optB88-vdW": [11.4, 11.8, 12.0], "RPBE": [13.3, 13.3, 13.3], "range": [1.9, 1.5, 1.3], "range_without_RPBE": [0.3, 0.2, 0.1]}}, "in_rev-vdW-DF2": {"bonded": "no bond to the slab", "bonds_to_the_slab_Å": "none, and the nearest contact is 2.60 Å", "own_bonds_Å": {"F1–H2": 0.95}, "bader_charge_e": -0.09, "bader_charges_e": {"F1": -0.73, "H2": 0.64}, "work_function_eV": {"clean": 4.94, "with_it": 5.26}, "largest_move_of_a_slab_atom_Å": 0.02, "wavenumbers_cm-1": "24 41 79 288 366 3562", "structure_Å": "F1 0.00 0.00 2.20; H2 0.60 -0.08 1.47"}, "run_times": ["a search for a fragment's poses with the learned potential PET-MAD (89 atoms): 133 s on 16 vCPUs (AMD EPYC).", "relaxations with a learned potential, and not DFT (89 atoms): 12 s on one shared H100.", "rev-vdW-DF2 relaxation of a slab, 6 runs (87 to 89 atoms): 36 to 242 s each on 16 vCPUs (AMD EPYC).", "rev-vdW-DF2 single point on a slab, with a search for lower electronic states, 3 runs (87 to 89 atoms): 24 to 279 s each on 16 vCPUs (AMD EPYC).", "r²SCAN+rVV10 single point on a slab, with a search for lower electronic states, 2 runs (87 to 89 atoms): 109 to 145 s each on 16 vCPUs (AMD EPYC).", "optB88-vdW single point on a slab, with a search for lower electronic states, 2 runs (87 to 89 atoms): 45 to 54 s each on 16 vCPUs (AMD EPYC).", "RPBE single point on a slab, with a search for lower electronic states, 2 runs (87 to 89 atoms): 39 to 47 s each on 16 vCPUs (AMD EPYC).", "rev-vdW-DF2 force constants of an adsorbate by finite differences in the DFT code (89 atoms): 164 s on 16 vCPUs (AMD EPYC)."]}